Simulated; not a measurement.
{"formula": "PbCrIO6", "space_group": "P312", "property": "orbital make-up of the electronic states", "method": {"name": "r²SCAN, with Löwdin's projections of the states", "program": "our DFT code", "known_error": "In our tests on 61 crystals, our DFT code and VASP agreed within 0.05 eV on a centre and 1 point on a share nine times in ten, but another choice of orbitals often changes a share by 10 to 60% of itself, and typically moves a centre by 0.1 eV, or by 0.3 for an early metal's d and 0.7 for a metal's p."}, "notes": ["Our DFT code projects the states on free atoms' orbitals, made orthogonal by Löwdin's method, and our own script averages over energy, so counts and shares are approximate.", "A shell's centre is the mean energy of the middle 80% of its filled states, over all its element's atoms, and its marks are the means around their 10% and 90% points. Its count includes its share of the bonds, so a formally empty shell has one too.", "What a shell has below the lowest energy that is counted, as in the 2s bands of N, O and F, is left out, so its count can be short.", "Energies are from the valence-band top, and states are counted down to −12 eV, or −17 for Pb 6s. A shell may have gaps between its marks, so its centre is a mean and needn't be a level. Weight in a distant band can pull a mark far out, and the centre too.", "The shares of the highest filled and the lowest empty state are means over any states that are degenerate with them. Those within 0.3 eV can differ, since a flatter band nearby can outweigh that state.", "The rest of the states lies in shells that aren't named, such as most elements' outer s, or in no orbital, as between the atoms. Most metals' empty p shells aren't projected on, so their neighbours' counts and shares take in part of that weight.", "These states are calculated without spin–orbit coupling, which would split I 5p and Pb 6p.", "The remaining notes are on the crystal's structure and ground state.", "With spin–orbit coupling a gap in r²SCAN is usually too narrow, so it needn't be nearer the real one than the gap without.", "r²SCAN can choose the wrong magnetic order, or give one to a crystal that really has none."], "caution": "The crystal's structure or ground state is in some doubt; see the notes after the results.", "values": {"filled_shells": {"Pb 6s": {"electrons_per_atom": 1.9, "centre_eV": -5.79, "lower_mark_eV": -8.3, "upper_mark_eV": -1.3}, "Pb 6p": {"electrons_per_atom": 0.8, "centre_eV": -4.33, "lower_mark_eV": -7.1, "upper_mark_eV": -2.3}, "Cr 3d": {"electrons_per_atom": 4.1, "centre_eV": -1.96, "lower_mark_eV": -5.5, "upper_mark_eV": -0.1}, "I 5p": {"electrons_per_atom": 1.5, "centre_eV": -7.31, "lower_mark_eV": -8.0, "upper_mark_eV": -5.3}, "O 2p": {"electrons_per_atom": 4.9, "centre_eV": -3.71, "lower_mark_eV": -7.0, "upper_mark_eV": -1.8}}, "shares_within_0.3_eV_of_the_valence_band_top_percent": {"Cr 3d": 63, "O 2p": 30, "Pb 6s": 1, "Pb 6p": 1, "I 5p": 1, "the rest": 3}, "shares_within_0.3_eV_of_the_conduction_band_bottom_percent": {"O 2p": 44, "Cr 3d": 17, "Pb 6p": 9, "Pb 6s": 1, "the rest": 29}, "shares_of_the_highest_filled_state_percent": {"Cr 3d": 63, "O 2p": 33, "Pb 6s": 1, "I 5p": 1, "the rest": 3}, "shares_of_the_lowest_empty_state_percent": {"O 2p": 40, "Cr 3d": 19, "Pb 6p": 10, "the rest": 31}}, "structure": {"cell": {"a": 5.16, "c": 5.42}, "sites": [["Pb", "1a", 0, 0, 0], ["Cr", "1d", "1/3", "2/3", 0.5], ["I", "1f", "2/3", "1/3", 0.5], ["O", "6l", 0.3835, 0.0121, 0.697]], "relaxed_in": "r²SCAN", "starting_structure": "a calculated one from the Alexandria database"}, "ground_state": {"method": "r²SCAN", "program": "our DFT code", "energy_above_hull_meV_per_atom": 62, "magnetic_order": "antiferromagnetic"}, "notes_on_the_results": {"notes": ["The remaining notes are on the crystal's structure and ground state.", "A non-collinear magnetic order, of which none was calculated, is likely to be lower.", "Without a U, the gap in r²SCAN of a compound with moments on an open d shell can be several times too narrow."]}, "run_times": {"this_property": ["Our DFT code, r²SCAN single point with density of states (18 atoms, 96 k-points, 768-point k-mesh for the density of states, spin-polarised): 65 s on 16 vCPUs (AMD EPYC)."]}}